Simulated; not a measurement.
{"formula": "Li5AmO6", "space_group": "C2/m", "property": "band gap", "method": {"name": "HSE06, without phonons or spin–orbit coupling", "program": "our DFT code", "known_error": "We have no test on such magnets, and in our tests on four magnetic dioxides of actinides HSE06 missed the measured gap by 0.3 eV on average."}, "notes": ["The least direct gap is taken within one spin.", "With americium this gap may depend on the code: in our one test, of its diiodide, VASP's was 0.4 eV narrower than our DFT code's.", "Spin–orbit coupling, which is left out, splits a partly filled f shell, and may change this gap markedly.", "Coordinates of k are in the reciprocal axes of the conventional cell.", "The remaining notes are on the crystal's structure and ground state.", "Nearly all the compounds of Am from which the hull is built are copies of like elements' compounds, so a missing competing phase is likelier than usual.", "A partly filled 5f shell has several states in r²SCAN, and a calculation can end in one that is up to 0.1 eV per atom above the lowest, with another gap and another ranking of the magnetic orders. In our tests against measurement, r²SCAN bound trivalent americium too weakly, by about 0.8 eV for each Am atom, and tetravalent by 0.4. So it can make americium divalent where it really isn't.", "r²SCAN puts the filled 5f levels of americium too high and the empty ones too low, so the real gap may be much wider than r²SCAN's, as it was by 1.5 to 2 eV in our tests of three dioxides.", "r²SCAN can choose the wrong magnetic order, or give one to a crystal that really has none."], "caution": "The crystal's structure or ground state is in some doubt; see the notes after the results.", "values": {"band_gap_eV": 1.94, "gap_type": "indirect", "valence_top_at": "zone-boundary point k = (0, 1, 0.5)", "conduction_bottom_at": "Γ", "least_direct_gap_eV": 2.07, "least_direct_gap_at": "Γ", "band_gap_with_spin_orbit_eV": null}, "structure": {"cell": {"a": 5.114, "b": 9.109, "c": 5.075, "beta": 108.06}, "sites": [["Li", "2a", 0, 0, 0], ["Li", "4g", 0, 0.3111, 0], ["Li", "4h", 0, 0.1731, 0.5], ["Am", "2d", 0, 0.5, 0.5], ["O", "4i", 0.2635, 0, 0.7282], ["O", "8j", 0.2391, 0.3421, 0.7442]], "relaxed_in": "r²SCAN", "starting_structure": "a guess, made by putting other elements into another crystal's structure, with its cell estimated from like compounds, by learned potentials and a fit to DFT's volumes"}, "ground_state": {"method": "r²SCAN", "program": "our DFT code", "energy_above_hull_meV_per_atom": 9, "band_gap_eV": 0.29, "band_gap_with_spin_orbit_eV": 1.09, "magnetic_order": "ferromagnetic", "kind_of_order_is_decided_in_this_method": false}, "notes_on_the_results": {"notes": ["Both edges belong to the majority spin.", "HSE06 with spin–orbit coupling isn't set up here for magnets. The change that the coupling makes in r²SCAN would leave a gap of 2.74 eV, but what it does to this partly filled shell there needn't hold in HSE06.", "The remaining notes are on the crystal's structure and ground state.", "The ground state's moments on americium are the spins alone, without the orbital moments that spin–orbit coupling brings. The real moments on americium, and their order, may be quite different, or they may vanish.", "The magnetic order is undecided, since the lowest states are too close to rank with confidence.", "The gap depends on the order: in r²SCAN and on the same k-points, another state, with opposed spins and no net moment, has a gap that is 0.20 eV wider.", "Spin–orbit coupling takes the ground state's largest spin moment from 2.28 to 0.21 μB."]}, "run_times": {"this_property": ["Our DFT code, HSE06 single point with band energies (12 atoms, 4×4×4 k-mesh, bands at 1 k-point, spin-polarised): 78 s on 16 vCPUs (Intel Xeon).", "Our DFT code, PBEsol+U single point, 2 runs (12 atoms, 3×3×3 k-mesh, spin-polarised): 5 to 6 s each on 4 vCPUs (Intel Xeon).", "Our DFT code, PBEsol+U search for the lowest filling of the orbitals (12 atoms, 3×3×3 k-mesh, spin-polarised, light settings): 16 s on 4 vCPUs (Intel Xeon).", "Our DFT code, HSE06 single point (12 atoms, 4×4×4 k-mesh, spin-polarised): 52 s on 16 vCPUs (Intel Xeon).", "Together these used 36 vCPU-minutes."]}}